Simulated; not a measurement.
{"formula": "Tl4NpS4", "space_group": "C2/m", "property": "electric field gradients and quadrupole couplings", "method": {"name": "r²SCAN+rVV10", "program": "dft", "known_error": "In our tests on 74 crystals, none a known magnet or with a U, 83 quadrupole couplings lay typically 10% from the measured ones, but small ones can be far off, and in four salts with nearly degenerate d orbitals Fe's Mössbauer splittings were mostly 1.6 to 3 times too large."}, "notes": ["The gradients are for atoms at rest. Vzz is the tensor's principal value of largest size. A coupling is the size of eQVzz/h, for the isotope's tabulated quadrupole moment Q (Stone, IAEA, INDC(NDS)-0833, 2021). A site's number counts its element's sites in the structure's order.", "Spin–orbit coupling is left out, which can move the gradients at and beside Tl and Np. In our tests it moved some heavy elements' by next to nothing, and Bi's in Bi₂Se₃ by over half.", "We haven't compared a gradient at Tl1 and Tl2 with measurement, so the known error doesn't cover it.", "The gradients are those of the magnetic state, whose order, uneven filling of the orbitals or slight distortion can give a site a gradient or an asymmetry that the structure's symmetry forbids. Where it makes a site's atoms differ, the largest is given. An NQR line leaves out the hyperfine field of that order, which would split it.", "The remaining notes are on the crystal's structure and ground state.", "A partly filled 5f shell has several states in r²SCAN, and a calculation can end in one that is up to 0.1 eV per atom above the lowest, with another gap and another ranking of the magnetic orders.", "The ground state's moments on neptunium are the spins alone, without the orbital moments that spin–orbit coupling brings. The real moments on neptunium, and their order, may be quite different, or they may vanish.", "r²SCAN puts the filled 5f levels of neptunium too high and the empty ones too low, so the real gap may be much wider than r²SCAN's.", "r²SCAN+rVV10 can choose the wrong magnetic order, or give one to a crystal that really has none."], "caution": "Some of these results are doubtful; see the notes after them.", "structure": {"cell": {"a": 13.829, "b": 4.074, "c": 10.367, "beta": 121.58}, "sites": [["Tl", "4i", 0.19, 0, 0.7629], ["Tl", "4i", 0.4181, 0, 0.6013], ["Np", "2a", 0, 0, 0], ["S", "4i", 0.1694, 0, 0.2889], ["S", "4i", 0.396, 0, 0.0574]], "relaxed_in": "r²SCAN+rVV10", "starting_structure": "a calculated one from the Alexandria database"}, "values": {"sites": {"Tl1": {"Vzz_1e21_V_per_m2": -11.9, "asymmetry": 0.32}, "Tl2": {"Vzz_1e21_V_per_m2": -11.8, "asymmetry": 0.81}, "Np": {"Vzz_1e21_V_per_m2": null}, "S1": {"Vzz_1e21_V_per_m2": -3.26, "asymmetry": 0.15, "Vzz_axis": "towards a neighbouring Np", "isotope": "33S", "quadrupole_coupling_size_MHz": 5.47, "highest_NQR_line_MHz": 2.74}, "S2": {"Vzz_1e21_V_per_m2": 3.45, "asymmetry": 0.03, "Vzz_axis": "towards a neighbouring Tl", "isotope": "33S", "quadrupole_coupling_size_MHz": 5.79, "highest_NQR_line_MHz": 2.89}}}, "ground_state": {"method": "r²SCAN+rVV10", "program": "dft", "energy_above_hull_meV_per_atom": 0, "magnetic_order": "ferromagnetic", "kind_of_order_is_decided_in_this_method": false}, "notes_on_the_results": {"notes": ["In 10²¹ V/m², Vzz comes out as +12.3 (asymmetry 0.40) at Np. That isn't given as a value, since the f shell may be partly filled, and this calculation can't be relied on for which of its orbitals are filled.", "By Löwdin's projections, S1's p orbital along the axis of Vzz holds 1.54 electrons, and the two across it 1.51 each on average; S2's p orbital along the axis of Vzz holds 1.48 electrons, and the two across it 1.54 each on average. These counts move charge from anions to cations, so they compare only between sites with like neighbours, and to about 0.03 electron. In our tests an imbalance of under 0.2 electron followed the gradient poorly.", "Where the asymmetry is near 1, Vzz's sign and axis say little.", "The remaining notes are on the crystal's structure and ground state.", "The magnetic order is undecided, since the lowest states are too close to rank with confidence.", "The gap depends on the order: in r²SCAN+rVV10 and on the same k-points, another state, with opposed spins and no net moment, has a gap that is 0.05 eV wider."]}, "run_times": {"this_property": ["r²SCAN+rVV10 single point with electric field gradients (9 atoms, 192 k-points, spin-polarised): 72 s on 16 vCPUs (Intel Xeon).", "r²SCAN+rVV10 single point (9 atoms, 192 k-points, spin-polarised): 58 s on 16 vCPUs (Intel Xeon).", "Together these used 35 vCPU-minutes."]}}